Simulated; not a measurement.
{"formula": "Pd2Au8Sn", "space_group": "C2/m", "property": "electric field gradients and quadrupole couplings", "method": {"name": "r²SCAN", "program": "our DFT code", "known_error": "These runs use's own PAW data, which differ from the ground state's."}, "notes": ["The gradients are for atoms at rest. Vzz is the tensor's principal value of largest size. A coupling is the size of eQVzz/h, for the isotope's tabulated quadrupole moment Q (Stone, IAEA, INDC(NDS)-0833, 2021). A site's number counts its element's sites in the structure's order.", "Spin–orbit coupling is left out, which can move the gradients at and beside Au and Sn. In our tests it moved some heavy elements' by next to nothing, and Bi's in Bi₂Se₃ by over half."], "caution": "Some of these results are doubtful; see the notes after them.", "structure": {"cell": {"a": 14.72, "b": 4.162, "c": 6.541, "beta": 106.49}, "sites": [["Pd", "4i", 0.2727, 0, 0.3628], ["Au", "4i", 0.0957, 0, 0.4571], ["Au", "4i", 0.1835, 0, 0.9099], ["Au", "4i", 0.3591, 0, 0.8069], ["Au", "4i", 0.4515, 0, 0.2767], ["Sn", "2a", 0, 0, 0]], "relaxed_in": "r²SCAN", "starting_structure": "a calculated one from the Alexandria database"}, "values": {"sites": {"Pd": {"Vzz_1e21_V_per_m2": -0.89, "asymmetry": 0.87, "isotope": "105Pd", "quadrupole_coupling_size_MHz": 14.2, "highest_NQR_line_MHz": 3.84}, "Au1": {"Vzz_1e21_V_per_m2": 4.73, "asymmetry": 0.48, "Vzz_axis": "along its bonds to Au and Sn", "isotope": "197Au", "quadrupole_coupling_size_MHz": 62.5, "highest_NQR_line_MHz": 32.5}, "Au2": {"Vzz_1e21_V_per_m2": 6.06, "asymmetry": 0.1, "Vzz_axis": "along a (along its bonds to Au and Sn)", "isotope": "197Au", "quadrupole_coupling_size_MHz": 80.2, "highest_NQR_line_MHz": 40.2}, "Au3": {"Vzz_1e21_V_per_m2": -4.69, "asymmetry": 0.34, "Vzz_axis": "at 40° to its shortest bond (to Pd)", "isotope": "197Au", "quadrupole_coupling_size_MHz": 62.0, "highest_NQR_line_MHz": 31.6}, "Au4": {"Vzz_1e21_V_per_m2": -5.82, "asymmetry": 0.04, "Vzz_axis": "at 40° to its shortest bond (to Pd)", "isotope": "197Au", "quadrupole_coupling_size_MHz": 77.0, "highest_NQR_line_MHz": 38.5}, "Sn": {"Vzz_1e21_V_per_m2": -1.55, "asymmetry": 0.74}}}, "ground_state": {"method": "r²SCAN", "program": "our DFT code", "energy_above_hull_meV_per_atom": 87, "magnetic_order": "none"}, "notes_on_the_results": {"notes": ["At Au1, a coarser mesh of k-points changes the gradient by 5%.", "By Löwdin's projections in our DFT code, Au1's d orbitals hold 9.75 electrons, and dxy + dx²−y² − (dxz + dyz)/2 − dz² is +0.03, with z along the axis of Vzz; Au2's d orbitals hold 9.75 electrons, and dxy + dx²−y² − (dxz + dyz)/2 − dz² is +0.03, with z along the axis of Vzz; Au4's d orbitals hold 9.75 electrons, and dxy + dx²−y² − (dxz + dyz)/2 − dz² is −0.02, with z along the axis of Vzz. These counts move charge from anions to cations, so they compare only between sites with like neighbours, and to about 0.03 electron. A positive imbalance makes Vzz more positive, but uneven p orbitals, which aren't counted, often outweigh it.", "The gradient at Pd is what is left of large parts that cancel. In our repeats of gradients over 0.3 × 10²¹ V/m² that passed our other checks, our DFT code's and VASP's sizes differed by over a quarter at 3 of 36 sites of Pd.", "The gradient at Au1, Au2, Au3 and Au4 is less sure than the known error says. Those of linear gold(I) were 11 to 38% too small, and those of square-planar gold(III) up to 1.9 mm/s off, most of all where the measured one is near zero.", "At Pd and Sn, a coarser mesh of k-points may change the gradient by up to a quarter, or by 0.04 × 10²¹ V/m² where it is small.", "Where the asymmetry is near 1, Vzz's sign and axis say little."]}, "run_times": {"this_property": ["Our DFT code, r²SCAN single point with electric field gradients (11 atoms, 1,024 k-points): 68 s on 16 vCPUs (Intel Xeon).", "Our DFT code, r²SCAN single point with electric field gradients on a coarser k-mesh as a check (11 atoms, 450 k-points): 22 s on 4 vCPUs (AMD EPYC).", "Our DFT code, r²SCAN single point (11 atoms, 450 k-points): 10 s on 16 vCPUs (AMD EPYC).", "Together these used 22 vCPU-minutes."]}}